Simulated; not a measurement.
{"series": "ScCl3* → ScCl2* + Cl* on Al₃Sc(111)", "what_changes": "the layer that covers the face", "about": "These values are gathered from the members' own records, and the series may have further members that aren't given here. A pair of members is compared in the methods that have both. The methods disagree on it if two put it in opposite orders, each by more than any stated margin, and it's otherwise too close to tell if one is within that margin. Signs are counted likewise. A percentage is null where the mean size is within the margin. Agreement between methods doesn't show that they're right.", "quantities": [{"quantity": "the top above the free molecule, in eV", "methods_and_checks": ["Plane-wave PAW DFT. rev-vdW-DF2 made the structures and vibrations, from starts that learned potentials proposed, and r²SCAN+rVV10, optB88-vdW and RPBE are single points on those structures. optB88-vdW is close kin to rev-vdW-DF2, so their agreement shows little. RPBE has no dispersion, so it binds large fragments too weakly, to the slab and to each other. A star marks what is adsorbed. Energies are electronic, with no zero-point energy unless they say so. PET-MAD ran with D3 dispersion. A covered cell keeps its whole layer, and no barrier to getting through that is counted. Against 15 barriers of small molecules on Ru, Rh, Ir and NiAl, derived from measurements (three are those of functionals that match molecular beams, one of them RPBE), the mean absolute error was 0.41 eV (46% of the mean size) in rev-vdW-DF2, 0.50 (55%) in r²SCAN+rVV10, 0.35 (39%) in optB88-vdW and 0.16 (18%) in RPBE. On average rev-vdW-DF2 put the 7 from the gas 0.56 eV (77%) too low, the 5 splittings on the surface 0.29 eV (31%) too low and the 3 recombinations 0.28 eV (22%) too high. In rev-vdW-DF2, 29 differences between them of over 0.2 eV (0.87 on average) were 58% off, and 86% had the right sign. So rev-vdW-DF2 missed our pass mark (0.2 eV and 25%, with differences under 50% off and 85% right in sign). RPBE met it. Trends between faces are barely tested. No measured case had a halogen, a precursor or a large ligand, or was on Mo or a silicide. That check is of clean faces. Among spectators only two values were checked, water's binding among O on Ru and CO's barrier to burning among O on Rh (with 0.44 of a layer, against the measured 0.5), and the mean absolute error was 0.18 eV (20% of the mean size) in rev-vdW-DF2, 0.33 (37%) in r²SCAN+rVV10, 0.18 (21%) in optB88-vdW and 0.27 (30%) in RPBE. These are too few for a pass."], "members": [{"member": "none", "rev-vdW-DF2": -2.28, "r²SCAN+rVV10": -2.38, "optB88-vdW": -2.34, "RPBE": -1.12}, {"member": "CH3CH(CH2)CH3*, 4 in the cell, or 3.4 a nm² (CH3CH(CH2)CH3 is isobutyl, C4H9)", "note": "Its own record lists doubts. ", "rev-vdW-DF2": -0.8, "r²SCAN+rVV10": -0.92, "optB88-vdW": -0.99, "RPBE": 1.14}, {"member": "C2H5*, 6 in the cell, or 5.2 a nm²", "note": "Its own record lists doubts. ", "rev-vdW-DF2": -0.62, "r²SCAN+rVV10": -0.8, "optB88-vdW": -0.71, "RPBE": 1.19}, {"member": "CH3*, 10 in the cell, or 8.6 a nm²", "note": "On the lowest proposed path DFT couldn't converge this step's saddle, so the barrier is only an estimate, which may be too high or too low. Its own record lists doubts.", "rev-vdW-DF2": 0.21, "r²SCAN+rVV10": 0.19, "optB88-vdW": 0.08, "RPBE": 1.67}, {"member": "H*, 12 in the cell, or 10.3 a nm²", "note": "Its own record lists doubts. ", "rev-vdW-DF2": -1.61, "r²SCAN+rVV10": -1.59, "optB88-vdW": -1.83, "RPBE": -0.36}, {"member": "Sc*, 12 in the cell, or 10.3 a nm²", "note": "Its own record lists doubts.", "rev-vdW-DF2": -3.9, "r²SCAN+rVV10": -4.11, "optB88-vdW": -4.03, "RPBE": -2.92}, {"member": "Al*, 19 in the cell, or 16.4 a nm²", "note": "Its own record lists doubts. ", "rev-vdW-DF2": -1.73, "r²SCAN+rVV10": -1.7, "optB88-vdW": -1.81, "RPBE": -0.82}], "agreement": {"margin": 0.05, "all methods but RPBE": {"on_each_member's_sign": {"agree": 7, "disagree": 0}, "on_each_pair's_order": {"agree": 20, "disagree": 0, "too_close_to_tell": 1}}, "all methods": {"on_each_member's_sign": {"agree": 5, "disagree": 2}, "on_each_pair's_order": {"agree": 19, "disagree": 0, "too_close_to_tell": 2}}, "r²SCAN+rVV10 against rev-vdW-DF2": {"on_each_member's_sign": {"agree": 7, "disagree": 0}, "on_each_pair's_order": {"agree": 21, "disagree": 0}, "mean_difference": -0.0829, "mean_absolute_difference_as_percent_of_the_mean_size": 6.1, "mean_absolute_difference_in_changes_between_members_as_percent_of_their_mean_size": 7.4}, "optB88-vdW against rev-vdW-DF2": {"on_each_member's_sign": {"agree": 7, "disagree": 0}, "on_each_pair's_order": {"agree": 20, "disagree": 0, "too_close_to_tell": 1}, "mean_difference": -0.129, "mean_absolute_difference_as_percent_of_the_mean_size": 8.1, "mean_absolute_difference_in_changes_between_members_as_percent_of_their_mean_size": 4.5}, "RPBE against rev-vdW-DF2": {"on_each_member's_sign": {"agree": 5, "disagree": 2}, "on_each_pair's_order": {"agree": 20, "disagree": 0, "too_close_to_tell": 1}, "mean_difference": 1.36, "mean_absolute_difference_as_percent_of_the_mean_size": 85.3, "mean_absolute_difference_in_changes_between_members_as_percent_of_their_mean_size": 30.5}}}]}